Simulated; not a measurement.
{"formula": "SeS2", "space_group": "C2", "property": "lattice thermal conductivity", "of": {"temperature_K": 300}, "method": {"name": "harmonic phonons by finite displacements in r²SCAN+rVV10", "program": "Our DFT code for the forces and phonopy 4.13 for the interpolation, with our own scripts for the force constants and sums", "known_error": "In our tests of r²SCAN, 11 of 136 crystals with a measured structure had an imaginary mode, and in 7 crystals whose lowest mode was at 20i to 73i cm⁻¹, VASP's lay within 9 cm⁻¹ of it."}, "notes": ["Wavevectors q are in the reciprocal axes of the conventional cell.", "The remaining notes are on the crystal's structure and ground state.", "The gap in r²SCAN+rVV10 is typically 20 to 30% too narrow, by our tests."], "values": {"conductivity_W_per_m_K": null}, "structure": {"cell": {"a": 7.698, "b": 4.287, "c": 4.612, "beta": 90.78}, "sites": [["Se", "2a", 0, 0, 0], ["S", "4c", 0.0955, 0.3271, 0.3458]], "relaxed_in": "r²SCAN+rVV10", "starting_structure": "a calculated one from the Alexandria database"}, "ground_state": {"method": "r²SCAN+rVV10", "program": "our DFT code", "energy_above_hull_meV_per_atom": 49, "magnetic_order": "none"}, "notes_on_the_results": {"notes": ["No conductivity was calculated, since the Boltzmann equation needs every phonon to be real.", "There are imaginary modes at 1 of the 15 wavevectors that were calculated. The lowest calculated mode is 25i cm⁻¹ at q = (1, 1/3, 0). It has 51% of its kinetic energy on Se and 49% on S. So the crystal would probably distort at 0 K, unless zero-point motion prevents it. Heat can make such a structure stable, which harmonic phonons can't show."]}, "run_times": {"this_property": ["Our DFT code, r²SCAN+rVV10 single point, 58 runs: from 11 s (3 atoms, 384 k-points) to 30 s (6 atoms, 192 k-points) on 4 vCPUs (AMD EPYC), summing to 20 min.", "Our DFT code, r²SCAN+rVV10 single point, 56 runs (12 atoms, 96 k-points): 9 to 20 s each on 16 vCPUs, summing to 12 min.", "Our DFT code, r²SCAN DFPT permittivity and Born charges with their ground state (3 atoms, 200 k-points, further k-points of its own for the field's response): 39 s on 4 vCPUs (AMD EPYC).", "phonopy, phonon spectrum and thermal properties from given force constants (3 atoms): 2 s on 4 vCPUs (AMD EPYC).", "phonopy, phonon density of states from given force constants (3 atoms): 2 s on 4 vCPUs (AMD EPYC).", "Together these used 4.7 vCPU-hours."]}}